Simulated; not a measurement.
{"formula": "Y3CuSiS7", "space_group": "P6_3", "property": "point defect", "of": {"defect": "interstitial H"}, "method": {"name": "r²SCAN supercell at one k-point, searched from several starting structures in PBEsol, corrected for its size, and set against HSE06's band edges", "program": "VASP 6.6.1, with our DFT code for the band edges and the permittivity, and pydefect 0.10.1 for the correction", "known_error": "Hydrogen's levels were 0.07 eV from measured ones on average in eight semiconductors; formation energies were 0.5 eV off for Schottky and Frenkel pairs, nearly all in halides, and a like calculation of neutral oxygen vacancies was 0.8 eV off."}, "notes": ["Charges from +1 to −1 were calculated, in a supercell of 48 atoms whose images lie 9.9 Å apart. There, at one mean-value k-point, away from Γ, VASP relaxed twelve defect structures with PBEsol, and then, with r²SCAN, the best at each charge that the defect held. A relaxation stops, often at its first step in the second functional, once it is predicted to gain under 4 meV more in the first or 8 meV in the second, and that gain is counted. One that runs out of steps may have up to 50 meV left. The size correction (after Kumagai and Oba) uses a static permittivity of 14.5 to 17.0 by axis.", "H₂ is taken as no richer than at 1000 K and 1 bar, and all else is at 0 K. Steam and hydrogen's other gaseous compounds are counted only as solids at 0 K, so in a crystal that hydrogen reduces easily the true formation energy is higher.", "Only its likeliest places were calculated, so a lower one may have been missed. Only the nearest neighbours are listed, so longer bonds may be left out. HSE06 often makes so wide a gap too narrow, by a few tenths of an eV or, in the widest, by over 2 eV, so levels may lie further from one edge or both than is given, and one just inside the true gap may be missed. The edges' error also passes into the formation energies of charged states, and of those with a shallow or localised carrier.", "The remaining notes are on the crystal's structure and ground state.", "r²SCAN puts Cu's and Ag's filled d levels too high, so such a compound's gap is typically 0.6 to 1.1 eV too narrow, and can close."], "caution": "Some of these results are doubtful; see the notes after them.", "values": {"host_band_gap_eV": 2.75, "stable_charges": [1, -1], "further_charges_may_be_stable": true, "transition_levels": [{"charges": "+1/-1", "above_valence_band_eV": 1.47, "below_conduction_band_eV": 1.28}], "formation_energy_with_fermi_level_at_valence_band_top_eV": {"+1": 0.56, "-1": 3.5}, "formation_energy_with_fermi_level_in_mid_gap_eV": 1.94, "growth_for_these_energies": {"favours_the_defect": "most", "chemical_potentials_from_elements_at_0_K_eV": {"H": -0.71}, "in_equilibrium_with": ["H₂ gas at 1000 K and 1 bar"]}}, "structure": {"cell": {"a": 9.887, "c": 5.704}, "sites": [["Y", "6c", 0.1291, 0.3574, 0], ["Cu", "2a", 0, 0, 0.4558], ["Si", "2b", "1/3", "2/3", 0.5892], ["S", "2b", "1/3", "2/3", 0.2209], ["S", "6c", 0.0941, 0.2565, 0.4713], ["S", "6c", 0.1072, 0.5835, 0.7375]], "relaxed_in": "r²SCAN", "starting_structure": "a calculated one from the Materials Project"}, "ground_state": {"method": "r²SCAN", "program": "our DFT code", "energy_above_hull_meV_per_atom": 0, "magnetic_order": "none"}, "notes_on_the_results": {"notes": ["Aligned by the mean electrostatic potential, HSE06's valence-band top lies 0.52 eV below r²SCAN's, and its conduction-band bottom 0.15 eV above r²SCAN's, whose gap is 2.08 eV with the supercell's settings. Unless it is said below, a deep level stays put while those edges move, so its depth changes by that edge's shift.", "The level (+1/−1) is where those two charges cross, but the charge 0 may be stable between them, since the search for a trapped electron found only one that has at most a quarter of its orbital on any one atom, and whose depth this method can't give. Such a carrier can still be a small polaron that one atom shares with its neighbours. By r²SCAN or r²SCAN+rVV10, with the self-interaction taken out, most that we examined had over two thirds of their orbital on seven atoms. The charge of −1 may not be stable at all, since the state at a charge of 0 may lie lower.", "At a charge of +1, it has 1 S at 1.34 Å. At a charge of −1, it has 2 Y at 2.00 Å.", "These further numbers aren't settled. A state at a charge of 0 isn't counted, since a carrier might trap itself more deeply. If it is counted, then by r²SCAN's own states, at +1, 0 and −1, the metastable (+1/0) lies 0.64 eV below the conduction-band bottom. At a charge of 0 the search for a trapped electron found one that is bound by 0.72 eV, but only 22% of it lies on its leading atom. The distortion that traps the electron costs 1.50 eV, so that its light would peak at 0.52 eV."]}, "run_times": {"this_property": ["Our DFT code, r²SCAN single point (24 atoms, 36 k-points): 24 s on 4 vCPUs (Intel Xeon).", "Our DFT code, HSE06 single point with band energies (24 atoms, 36 k-points, bands at 2 k-points): 3.7 min on 16 vCPUs (Intel Xeon).", "Our DFT code, r²SCAN single point with band energies (24 atoms, 45 k-points, bands at 4 k-points): 35 s on 4 vCPUs (Intel Xeon).", "Our DFT code, r²SCAN DFPT Γ-point phonons, permittivity and Born charges with their ground state (24 atoms, 45 k-points, further k-points of its own for the field's response): 1.9 min on 16 vCPUs (AMD EPYC).", "pydefect, finite-size charge corrections, 18 runs: 2 to 6 s each on 4 vCPUs (AMD EPYC), summing to 61 s.", "Its runs, timed or not, include those on the perfect crystal, and any on an element, but not those behind its hull of competing phases."]}}